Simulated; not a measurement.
{"material": "amorphous Si₈₄B₁₆ oxide", "family": "silicate glasses and oxynitrides", "design": {"base": "Si", "second": "B", "second_percent": 16, "third": null, "third_percent": 0, "fourth": null, "fourth_percent": 0, "nitrogen": 0}, "nominal_atomic_percent": {"B": 5.48, "O": 65.75, "Si": 28.77}, "method": "One cell of this glass, which learned potentials quenched from the melt and DFT then relaxed. One cell's values scatter about the glass's. Springs kept the hot anions from pairing. So fast a quench leaves more disorder than a real glass has, and the composition may really crystallise or unmix. VASP then calculated the cells in r²SCAN+rVV10 at one k-point, without spin. A cell counts as relaxed if no force is over 0.15 eV/Å. A learned potential proposes how the ions follow a strain or a field, and directions in which it slides are pinned. That can leave one cell's modulus a fifth too high. The moduli are Voigt's averages, an upper bound. Neighbours are counted within 1.32 times the cation's usual distance to its three nearest anions, and their means are over the cations. The mean bond length averages each kind of bond's median. The formation energy is from the elements' crystals and molecules, whose runs had their own cutoff and k-meshes, with no correction. The electrons' responses are plain r²SCAN's. The spectrum is of independent electrons on a finer mesh, with the empty bands raised by HSE06's shift. Tauc's line is fitted where α is 30,000 to 200,000 per cm, and no gap is given where it ends well below the cells' lowest transitions. The index is at 633 nm, from ε∞ in a finite field, with that spectrum's dispersion.", "check_against_measurements": {"summary": "Against measurements on dense films and bulk glasses of oxides and oxynitrides, this method's mean error, and its root-mean-square error in a change, were: density 1% low and 5% (45 cases); Young's modulus 18% low and 21% (29 cases); index 1% high and 3% (34 cases); dielectric constant κ 3% low and 37% (76 cases); Tauc gap 13% low and 23% (31 cases, and 1 with no value). Over amorphous materials of all sorts, they were 1% high and 2% for 50 bond lengths, and 1% high and 13% for 53 coordination numbers. No formation energy or thermal conductivity was compared.", "properties": {"density": {"bar": "met", "least_change_taken_as_resolved": "12%"}, "Young's modulus": {"bar": "missed, with an error in a change of 21% (23% among films), against a bar of 11% and 64% for predicting no change", "least_change_taken_as_resolved": "26%"}, "refractive index": {"bar": "missed, with an error in a change of 4.1% among films, against a bar of 3.5% and 19% for predicting no change", "least_change_taken_as_resolved": "7%"}, "dielectric constant κ": {"bar": "missed, with an error in a change of 37% (45% among films), against a bar of 15% and 90% for predicting no change", "least_change_taken_as_resolved": "57%"}, "Tauc gap": {"bar": "missed, with an error in a change of 23%, against a bar of 9% and 39% for predicting no change", "least_change_taken_as_resolved": "26%"}, "mean bond length": {"bar": "missed, with an error in a change of 2.7% among films, against a bar of 2% and 22% for predicting no change", "least_change_taken_as_resolved": "4%"}, "mean coordination number": {"bar": "missed, with an error in a change of 13% (15% among films), against a bar of 10% and 69% for predicting no change", "least_change_taken_as_resolved": "17%"}}}, "atoms_in_the_cell": {"B": 4, "O": 64, "Si": 29}, "density_g_per_cm3": 2.175, "youngs_modulus_gpa": 63.665, "mean_coordination": 3.848, "mean_bond_length_angstrom": 1.597, "formation_energy_ev_per_atom": -2.931, "static_dielectric_constant": 3.697, "refractive_index": 1.458, "tauc_gap_ev": 8.424, "bulk_modulus_gpa": 43.686, "shear_modulus_gpa": 25.322, "electronic_dielectric_constant": 2.104, "hse06_gap_between_levels_at_gamma_ev": 7.332, "failures": [], "structure_from_the_learned_potential": {"cubic_cell_side_angstrom": 11.289, "positions_angstrom": {"B": [[3.002, 2.81, 7.26], [9.274, 2.787, 11.192], [2.713, 7.059, 9.378], [6.316, 0.824, 7.6]], "O": [[2.52, 0.156, 8.528], [7.808, 4.973, 5.221], [5.643, 7.609, 7.739], [7.691, 5.604, 2.699], [4.298, 9.608, 8.736], [6.205, 7.231, 5.203], [3.508, 6.16, 9.18], [9.156, 0.124, 9.943], [2.118, 9.397, 4.503], [4.758, 1.097, 1.409], [8.969, 5.358, 7.629], [1.47, 6.864, 4.945], [10.59, 2.926, 10.903], [2.761, 2.482, 5.94], [7.23, 0.727, 2.006], [10.766, 5.562, 0.927], [3.333, 7.486, 3.192], [0.397, 4.523, 5.489], [1.484, 3.909, 0.703], [4.91, 0.646, 4.062], [2.8, 11.244, 2.671], [4.933, 5.467, 6.598], [7.442, 1.197, 8.251], [3.369, 2.489, 3.271], [1.867, 8.04, 9.551], [8.846, 7.383, 1.186], [5.831, 10.0, 1.05], [5.948, 8.332, 10.301], [5.957, 9.744, 4.712], [5.104, 3.332, 5.179], [7.786, 8.218, 3.412], [6.395, 0.583, 6.25], [6.231, 7.41, 1.452], [9.167, 6.101, 10.16], [2.925, 4.702, 4.609], [0.395, 1.751, 1.755], [0.948, 5.12, 3.004], [1.998, 2.652, 8.176], [4.233, 3.266, 7.654], [0.057, 2.155, 4.431], [0.324, 10.977, 3.372], [6.882, 3.711, 7.206], [6.9, 9.774, 8.217], [11.277, 0.887, 8.506], [1.497, 1.619, 10.574], [9.441, 10.355, 7.586], [9.752, 4.151, 3.743], [8.123, 8.94, 5.913], [1.634, 9.026, 1.959], [6.64, 0.658, 10.755], [11.226, 9.74, 9.327], [8.824, 2.762, 1.185], [10.943, 7.099, 8.51], [1.983, 6.519, 1.064], [4.034, 10.754, 6.331], [10.941, 7.857, 11.026], [8.382, 2.612, 10.175], [3.738, 7.75, 5.865], [9.445, 1.113, 3.105], [7.49, 3.015, 3.354], [9.473, 3.228, 6.197], [3.878, 8.263, 0.698], [5.129, 0.744, 8.285], [8.544, 7.882, 8.291]], "Si": [[1.43, 5.308, 4.523], [7.862, 1.129, 9.798], [5.469, 8.506, 0.548], [8.269, 9.251, 7.481], [11.052, 1.19, 3.146], [0.997, 5.281, 1.414], [8.152, 4.459, 3.724], [3.965, 1.043, 2.822], [5.699, 8.809, 8.79], [5.096, 7.017, 6.355], [1.488, 1.338, 8.963], [0.246, 8.192, 9.572], [8.226, 1.908, 2.418], [7.628, 7.144, 2.21], [8.293, 4.291, 6.617], [0.69, 2.535, 0.363], [3.941, 10.975, 7.95], [2.708, 7.815, 1.714], [9.394, 6.554, 8.612], [5.304, 11.072, 5.346], [3.553, 3.217, 4.705], [6.1, 0.296, 0.948], [10.563, 3.466, 4.99], [9.904, 6.705, 0.196], [10.273, 10.952, 8.844], [7.033, 8.546, 4.794], [5.355, 3.936, 6.678], [1.697, 10.167, 3.128], [2.694, 7.888, 4.649]]}}, "structure_relaxed_by_dft": {"cubic_cell_side_angstrom": 11.283, "positions_angstrom": {"B": [[2.993, 2.807, 7.256], [9.258, 2.789, 11.191], [2.772, 7.116, 9.414], [6.317, 0.822, 7.583]], "O": [[2.519, 0.164, 8.51], [7.804, 4.967, 5.228], [5.667, 7.626, 7.708], [7.683, 5.598, 2.701], [4.292, 9.599, 8.726], [6.181, 7.213, 5.171], [3.636, 6.274, 9.253], [9.147, 0.121, 9.936], [2.129, 9.402, 4.497], [4.752, 1.105, 1.396], [8.97, 5.356, 7.621], [1.453, 6.87, 4.921], [10.577, 2.923, 10.902], [2.764, 2.467, 5.932], [7.225, 0.723, 1.992], [10.757, 5.559, 0.953], [3.339, 7.483, 3.189], [0.389, 4.527, 5.498], [1.485, 3.905, 0.691], [4.903, 0.647, 4.046], [2.795, 11.244, 2.659], [4.934, 5.463, 6.621], [7.44, 1.199, 8.238], [3.367, 2.5, 3.266], [1.87, 8.047, 9.558], [8.829, 7.372, 1.173], [5.813, 9.993, 1.054], [5.952, 8.332, 10.294], [5.951, 9.734, 4.692], [5.106, 3.335, 5.185], [7.785, 8.206, 3.405], [6.395, 0.585, 6.23], [6.215, 7.403, 1.454], [9.18, 6.08, 10.153], [2.926, 4.71, 4.636], [0.391, 1.749, 1.752], [0.96, 5.081, 3.011], [1.98, 2.652, 8.165], [4.224, 3.26, 7.658], [0.067, 2.156, 4.425], [0.322, 10.971, 3.362], [6.88, 3.699, 7.215], [6.903, 9.782, 8.226], [11.266, 0.885, 8.495], [1.49, 1.61, 10.566], [9.436, 10.346, 7.575], [9.742, 4.142, 3.745], [8.096, 8.914, 5.919], [1.629, 9.017, 1.957], [6.631, 0.64, 10.737], [11.213, 9.734, 9.328], [8.809, 2.769, 1.191], [10.949, 7.091, 8.505], [1.978, 6.509, 1.07], [4.038, 10.741, 6.316], [10.938, 7.845, 11.022], [8.363, 2.609, 10.173], [3.724, 7.735, 5.869], [9.434, 1.118, 3.107], [7.47, 3.011, 3.358], [9.466, 3.212, 6.195], [3.867, 8.259, 0.688], [5.125, 0.741, 8.266], [8.548, 7.879, 8.301]], "Si": [[1.427, 5.304, 4.53], [7.852, 1.126, 9.786], [5.461, 8.499, 0.544], [8.262, 9.242, 7.481], [11.041, 1.19, 3.144], [0.997, 5.266, 1.423], [8.14, 4.453, 3.728], [3.957, 1.054, 2.809], [5.7, 8.806, 8.781], [5.092, 7.007, 6.345], [1.481, 1.337, 8.953], [0.251, 8.189, 9.57], [8.211, 1.908, 2.42], [7.617, 7.134, 2.203], [8.289, 4.277, 6.622], [0.686, 2.53, 0.36], [3.937, 10.967, 7.936], [2.705, 7.807, 1.713], [9.398, 6.545, 8.608], [5.304, 11.066, 5.326], [3.554, 3.221, 4.705], [6.09, 0.293, 0.938], [10.559, 3.46, 4.992], [9.901, 6.692, 0.201], [10.263, 10.945, 8.834], [7.021, 8.53, 4.782], [5.354, 3.932, 6.691], [1.695, 10.165, 3.122], [2.691, 7.887, 4.645]]}}, "run_times": ["melt and quench on the learned potential PET-MAD-S 1.6, 6 runs (97 to 102 atoms): 2,787 to 5,733 s each on 4 vCPUs (AMD EPYC, Intel Xeon).", "r²SCAN+rVV10 relaxation in VASP, 6 runs (97 to 102 atoms): 210 to 390 s each on 16 vCPUs (AMD EPYC, Intel Xeon).", "r²SCAN response to a field in VASP, 4 runs (97 to 102 atoms): 854 to 2,209 s each on 16 vCPUs (AMD EPYC, Intel Xeon).", "r²SCAN response to a field in VASP (again, by damped steps, as the Born charges had missed their sum rule), 3 runs (97 to 102 atoms): 1,022 to 3,538 s each on 16 vCPUs (AMD EPYC, Intel Xeon).", "r²SCAN+rVV10 force constants in VASP, 4 runs (97 to 102 atoms): 629 to 827 s each on 16 vCPUs (AMD EPYC, Intel Xeon).", "r²SCAN+rVV10 elastic constants in VASP, 6 runs (97 to 102 atoms): 660 to 965 s each on 16 vCPUs (AMD EPYC, Intel Xeon).", "HSE06 levels in VASP, 4 runs (97 to 102 atoms): 113 to 166 s each on 16 vCPUs (AMD EPYC, Intel Xeon).", "r²SCAN optical spectrum in VASP, 4 runs (97 to 102 atoms): 359 to 608 s each on 16 vCPUs (AMD EPYC, Intel Xeon)."]}